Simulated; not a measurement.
{"formula": "C14H16N14Zn", "space_group": "C2/m", "property": "band gap", "method": {"name": "HSE06, without phonons or spin–orbit coupling, but for the values that name the coupling", "program": "dft"}, "notes": ["HSE06's band edges were sought on its k-mesh, at points where the ground state's bands lie at or near their edges, and where its own levels pointed to a narrower gap. So a place that symmetry doesn't fix is usually taken from those bands, and is only rough.", "Coordinates of k are in the reciprocal axes of the conventional cell.", "The remaining notes are on the crystal's structure and ground state.", "r²SCAN makes azides too stable beside N₂. So an azide can seem stable though the real one would release energy by giving off N₂."], "values": {"band_gap_eV": 4.78, "gap_type": "indirect, but nearly direct", "valence_top_at": "near k = (0.27, 0, 0.14)", "conduction_bottom_at": "Γ", "least_direct_gap_eV": 4.79, "least_direct_gap_at": "Γ", "band_gap_with_spin_orbit_eV": 4.77}, "structure": {"cell": {"a": 16.014, "b": 9.037, "c": 6.915, "beta": 109.72}, "sites": [["Zn", "2a", 0, 0, 0], ["C", "4i", 0.2841, 0, 0.9599], ["C", "8j", 0.0943, 0.192, 0.7516], ["C", "8j", 0.1243, 0.2786, 0.0586], ["C", "8j", 0.1466, 0.3131, 0.7639], ["N", "4i", 0.0783, 0, 0.3205], ["N", "4i", 0.1566, 0, 0.3883], ["N", "4i", 0.234, 0, 0.4602], ["N", "8j", 0.0812, 0.171, 0.9364], ["N", "8j", 0.1651, 0.3674, 0.9599], ["H", "4i", 0.2252, 0, 1.005], ["H", "4i", 0.265, 0, 0.7928], ["H", "8j", 0.0658, 0.1196, 0.6225], ["H", "8j", 0.1286, 0.2956, 0.2162], ["H", "8j", 0.174, 0.3641, 0.6572]], "relaxed_in": "r²SCAN+rVV10", "starting_structure": "a measured one from the Crystallography Open Database"}, "ground_state": {"method": "r²SCAN+rVV10", "program": "dft", "energy_above_hull_meV_per_atom": 251, "band_gap_eV": 3.74, "magnetic_order": "none"}, "notes_on_the_results": {"notes": ["At their nearest, the two edges' k-points lie 0.20 Å⁻¹ apart.", "The gap with spin–orbit coupling is HSE06's, less the 0.01 eV that the coupling takes from the gap in r²SCAN on this structure."], "on_the_method": {"known_error": "In our tests on crystals other than halides to which it gave 4 to 6 eV, HSE06 missed 14 measured band gaps by 0.4 eV on average, nearly always too narrow, and 28 edges of absorption by as much, either way."}}, "run_times": {"this_property": ["HSE06 single point with band energies (45 atoms, 12 k-points, bands at 4 k-points): 25 s on 16 vCPUs (AMD EPYC).", "r²SCAN single point, 2 runs (45 atoms): 8 s (24 k-points) and 10 s (80 k-points) on 16 vCPUs (AMD EPYC).", "r²SCAN single point with band energies, 2 runs (45 atoms, 24 k-points): 9 s (bands at 15 k-points) and 13 s (bands at 65 k-points) on 16 vCPUs (AMD EPYC).", "r²SCAN+SOC single point with band energies (45 atoms, 24 k-points, with a search for the band edges over many further k-points): 28 s on 16 vCPUs (AMD EPYC).", "Together these used 25 vCPU-minutes.", "Of these, the runs added for a study of the band edges with spin–orbit coupling (methods run: r²SCAN, r²SCAN+SOC) used 18 vCPU-minutes.", "A calculation may also rest on runs that weren't added for it."]}}